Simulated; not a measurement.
{"step": "SiHCl3* → SiCl3* + H*", "covered_by": "Si*, 12 in the cell, or 7.9 a nm²", "face": "TaSi₂(10-12)", "about": "Part of a network of reactions for the thermal atomic layer deposition of TaSi2 on itself. The slab was cut from the crystal at rev-vdW-DF2's lattice (a = 4.800, c = 6.586 Å), and is 7.6 Å thick, with its lowest 52% of atoms held and Si outermost. In rev-vdW-DF2 it had the lowest surface energy of 24 endings of 6 low-index faces that aren't polar, each in its smallest cell, at chemical potentials midway between those of the film's equilibria with its two neighbouring solids. In rev-vdW-DF2's tests of this slab with Cl, CO and an adatom, a finer k-mesh than the energies' moved an energy of adsorption by up to 0.009 eV (0.6%), a wider cell (where the site was the same) by 0.01 eV (0.7%), and more held layers by 0.06 eV (3.8%), where the percentages are of those energies' mean size.", "method": "Plane-wave PAW DFT in our DFT code. rev-vdW-DF2 made the structures and vibrations, from starts that learned potentials proposed, and r²SCAN+rVV10, optB88-vdW and RPBE are single points on those structures. optB88-vdW is close kin to rev-vdW-DF2, so their agreement shows little. RPBE has no dispersion, so it binds large fragments too weakly, to the slab and to each other. A star marks what is adsorbed. Energies are electronic, with no zero-point energy unless they say so. PET-MAD ran with D3 dispersion. The slab is Ta27Si60, with its lowest 45 atoms held, in a cell of 1.53 nm² by 25 Å, with a dipole correction. Its k-mesh is 2×2 shifted for structures and 3×3 shifted for energies, which are extrapolated from a Gaussian smearing of 0.2 eV. Each energy had a search for lower electronic states. rev-vdW-DF2's also tested for a magnet, and the other methods have spin only where it found one. In a bond or a structure the slab's atoms are marked (s) and the layer's (l), and z is from the slab's highest atom under the layer alone. Atoms count as bonded within 1.22 times the sum of their covalent radii plus 0.1 Å, and hollows of different stacking aren't told apart. Wavenumbers are with the slab held still, so by the reduced mass the stretch of a bond to one of its atoms is too low, by up to about half where that atom is much the lighter. The layer is held still too, so the stretch of a heavy atom's bond to one of its light atoms can be several times too low. The layer serves as the surface. Its atoms stay near their places in the lowest arrangement found in which all touch the slab, and none of the slab's moves by over about 1.8 Å. Each energy is taken against that layer alone. Whatever the equation names is added to the whole layer. Whether such a layer would form, or last at a process's temperature, isn't tested here. Each reactant and product is at its lowest found, in a cell of its own with the whole layer. But SiHCl3* was sought by landing the free molecule, so a lower form may lie behind a barrier. A path may pass through such a form, and the values still count from the given one.", "the_layer_alone_in_rev-vdW-DF2": {"copies_by_their_bonds": {"Si to 2 Si and 2 Ta": 6, "Si to 2 Si and 1 Ta": 3, "Si to 3 Si and 1 Ta": 3}, "contacts_of_bonding_length_between_copies": {"Si–Si": 12}}, "search": "The learned potential PET-MAD began 18 scans and 40 guesses with the bonds half made, and refined the lowest. DFT tried 2 of its lowest paths, and a lower one may exist. Moves between sites are taken to be faster than the step.", "known_errors": ["Against 15 barriers of small molecules on Ru, Rh, Ir and NiAl, derived from measurements (three are those of functionals that match molecular beams, one of them RPBE), the mean absolute error was 0.41 eV (46% of the mean size) in rev-vdW-DF2, 0.50 (55%) in r²SCAN+rVV10, 0.35 (39%) in optB88-vdW and 0.16 (18%) in RPBE. On average rev-vdW-DF2 put the 7 from the gas 0.56 eV (77%) too low, the 5 splittings on the surface 0.29 eV (31%) too low and the 3 recombinations 0.28 eV (22%) too high. In rev-vdW-DF2, 29 differences between them of over 0.2 eV (0.87 on average) were 58% off, and 86% had the right sign. So rev-vdW-DF2 missed our pass mark (0.2 eV and 25%, with differences under 50% off and 85% right in sign). RPBE met it. Trends between faces are barely tested. No measured case had a halogen, a precursor or a large ligand, or was on Mo or a silicide.", "That check is of clean faces. Among spectators only two values were checked, water's binding among O on Ru and CO's barrier to burning among O on Rh (with 0.44 of a layer, against the measured 0.5), and the mean absolute error was 0.18 eV (20% of the mean size) in rev-vdW-DF2, 0.33 (37%) in r²SCAN+rVV10, 0.18 (21%) in optB88-vdW and 0.27 (30%) in RPBE. These are too few for a pass.", "A lower arrangement may exist. A fragment that is no step's reactant has seldom had such a start.", "Of 161 random states and tops on covered faces, a search twice as long from another seed found one lower by over 0.1 eV for 29 (18%), by 1.12 eV at most, and only a higher one for 25. It found one for 1 of the 2 that had none.", "In 14 random cases with no spin in the narrower cells, VASP's r²SCAN+rVV10 gave the saddles' heights over their two ends within 0.008 eV of this program's on average (1.0% of their mean size), and 0.04 eV at worst."], "outcome": "The top is a saddle that was converged on DFT's forces, with a negative curvature along its mode. DFT relaxations from its two sides gave the structures before and after it. Those could stop at 0.05 eV/Å, so either may be a shelf and no true minimum.", "top_above_the_reactants_eV": {"covered": {"rev-vdW-DF2": 0.62, "r²SCAN+rVV10": 0.62, "optB88-vdW": 0.72, "RPBE": 1.01, "range": "0.39 eV, 53% of their mean size (0.10 eV without RPBE)"}}, "top_above_the_free_molecule_eV": {"covered": {"rev-vdW-DF2": 0.13, "r²SCAN+rVV10": 0.14, "optB88-vdW": 0.12, "RPBE": 1.29, "range": "1.17 eV, 279% of their mean size (0.02 eV without RPBE)", "signs": "agree"}}, "top_above_the_products_eV": {"covered": {"rev-vdW-DF2": 0.78, "r²SCAN+rVV10": 0.89, "optB88-vdW": 0.77, "RPBE": 1.1, "range": "0.33 eV, 37% of their mean size (0.12 eV without RPBE)"}}, "reaction_energy_eV": {"covered": {"rev-vdW-DF2": -0.16, "r²SCAN+rVV10": -0.27, "optB88-vdW": -0.05, "RPBE": -0.09, "range": "0.22 eV, 154% of their mean size (0.22 eV without RPBE)", "signs": "agree"}}, "rates": {"about": "By transition-state theory, at kT/h over the highest in free energy of the top and the two sides, with no tunnelling, diffusion or count of equivalent paths. Where two fragments meet, a constant is per site, and is to be multiplied by both coverages. The adsorbate's atoms vibrate harmonically on a rigid slab, with imaginary modes and those under 50 cm⁻¹ raised to that, which understates the entropy of what is loosely bound. They leave out the layer's own vibrations and the entropy of its arrangements.", "°C": [200, 300, 400], "forward": {"rev-vdW-DF2_zero_point_change_to_the_top_eV": -0.05, "rev-vdW-DF2_prefactor_over_the_top_at_300_°C_per_s": "4.9e+11", "log10_rate_constant_per_s": {"rev-vdW-DF2": [5.6, 6.7, 7.4], "r²SCAN+rVV10": [5.6, 6.7, 7.4], "optB88-vdW": [4.5, 5.8, 6.7], "RPBE": [1.4, 3.2, 4.5], "range": [4.2, 3.5, 2.9], "range_without_RPBE": [1.1, 0.9, 0.7]}}, "backward": {"rev-vdW-DF2_zero_point_change_to_the_top_eV": -0.01, "rev-vdW-DF2_prefactor_over_the_top_at_300_°C_per_s": "4.0e+12", "log10_rate_constant_per_s": {"rev-vdW-DF2": [4.3, 5.8, 6.8], "r²SCAN+rVV10": [3.2, 4.9, 6.0], "optB88-vdW": [4.4, 5.9, 6.9], "RPBE": [0.9, 3.0, 4.4], "range": [3.5, 2.9, 2.5], "range_without_RPBE": [1.2, 1.0, 0.9]}}, "from_the_gas": {"about": "Of an ideal gas that is trapped at every collision, and then either leaves or takes this step, on 15 sites a nm².", "collisions_per_site_and_s_at_10_Pa": [6900.0, 6300.0, 5800.0], "log10_chance_per_collision": {"rev-vdW-DF2": [-5.7, -5.3, -5.0], "r²SCAN+rVV10": [-5.8, -5.4, -5.1], "optB88-vdW": [-5.6, -5.2, -4.9], "RPBE": [-18.0, -15.4, -13.6], "range": [12.4, 10.2, 8.7], "range_without_RPBE": [0.2, 0.2, 0.2]}}}, "in_rev-vdW-DF2": {"apart": {"SiHCl3*": "no bond to the slab", "SiCl3*": "Si to 1 Si", "H*": "H to 1 Si and 1 Ta"}, "along_the_path": {"before": {"eV_against_the_top_on_the_structures_mesh": -0.63, "parting_Si2–H3_Å": 1.48, "bonded": "no bond to the slab"}, "top": {"eV_against_the_top_on_the_structures_mesh": 0.0, "parting_Si2–H3_Å": 1.58, "bonded": "Si to 1 Ta; H to 1 Ta"}, "after": {"eV_against_the_top_on_the_structures_mesh": -0.56, "parting_Si2–H3_Å": 2.4, "bonded": "Si to 1 Si and 1 Ta; H to 1 Si and 1 Ta"}}, "at_the_top": {"bonds_to_the_slab_Å": {"Si2–Ta(s)": [3.25], "H3–Ta(s)": [2.0]}, "own_bonds_Å": {"Cl1–Si2": 2.06, "Si2–H3": 1.58, "Si2–Cl4": 2.07, "Si2–Cl5": 2.06}, "bader_charge_e": -0.21, "bader_charges_e": {"Cl1": -0.73, "Si2": 2.6, "H3": -0.63, "Cl4": -0.72, "Cl5": -0.74}, "work_function_eV": {"the_layer_alone": 4.83, "with_it": 4.84}, "wavenumbers_cm-1": "117i 28 49 64 95 102 162 181 192 382 453 526 556 925 1586", "structure_Å": "Cl1 0.00 0.00 3.06; Si2 -1.94 -0.29 2.46; H3 -2.18 0.75 1.29; Cl4 -3.12 0.68 3.86; Cl5 -2.54 -2.25 2.63; Ta(s) -2.38 0.46 -0.68"}}, "notes": ["On the clean face's lowest proposed path DFT found no saddle, as it only falls towards the products, so there is no top to compare.", "SiHCl3* is taken as it lands from the gas, with no full bond from its Si to the slab. A form with one may be much lower, and may be the one in which it lands on another face.", "In RPBE the reactant lies above the free molecule at this structure, so barriers and rates from that state mean little there."], "run_times": ["a search for a fragment's layers with the learned potential PET-MAD (120 atoms): 3,167 s on 16 vCPUs (AMD EPYC).", "anneals by molecular dynamics, and relaxations with a learned potential, and not DFT (99 atoms): 112 s on one shared H100.", "relaxations with a learned potential, and not DFT (99 atoms): 1 s on one shared H100.", "rev-vdW-DF2 relaxation of a slab in our DFT code, 5 runs (99 atoms): 76 to 129 s each on 16 vCPUs (AMD EPYC).", "rev-vdW-DF2 single point on a slab in our DFT code, with a search for lower electronic states, 4 runs (99 to 104 atoms): 78 to 677 s each on 16 vCPUs (AMD EPYC, Intel Xeon).", "a search for a fragment's poses with the learned potential PET-MAD (104 atoms): 698 s on 16 vCPUs (AMD EPYC).", "a search for a step's saddles with the learned potential PET-MAD (104 atoms): 2,971 s on 16 vCPUs (Intel Xeon).", "rev-vdW-DF2 search for a saddle and its ends in our DFT code, with the learned potential PET-MAD choosing the steps (104 atoms): 1,425 s on 16 vCPUs (AMD EPYC).", "r²SCAN+rVV10 single point on a slab in our DFT code, with a search for lower electronic states, 2 runs (99 to 104 atoms): 214 to 387 s each on 16 vCPUs (AMD EPYC, Intel Xeon).", "optB88-vdW single point on a slab in our DFT code, with a search for lower electronic states, 2 runs (99 to 104 atoms): 95 to 121 s each on 16 vCPUs (AMD EPYC).", "RPBE single point on a slab in our DFT code, with a search for lower electronic states, 2 runs (99 to 104 atoms): 53 to 75 s each on 16 vCPUs (AMD EPYC, Intel Xeon).", "rev-vdW-DF2 force constants of an adsorbate by finite differences in our DFT code (104 atoms): 682 s on 16 vCPUs (AMD EPYC)."]}